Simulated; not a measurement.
{"step": "RhCl(PF3)2* → RhCl(PF3)* + PF3*", "covered_by": "Al*, 10 in the cell, or 5.6 a nm²", "face": "Rh(211)", "about": "Part of a network of reactions for the thermal atomic layer deposition of Rh on itself. The slab was cut from the crystal at rev-vdW-DF2's lattice (a = 3.811 Å), and is 8.4 Å thick, with its lowest 50% of atoms held. It has (111) terraces three atoms wide, between (100) steps. In rev-vdW-DF2's tests of this slab with Cl, CO and an adatom, a finer k-mesh than the energies' moved an energy of adsorption by up to 0.02 eV (1.3%), a wider cell (where the site was the same) by 0.006 eV (0.4%), and more held layers by 0.03 eV (1.7%), where the percentages are of those energies' mean size. The clean slab has no moment in rev-vdW-DF2, but r²SCAN+rVV10 has a magnetic state that is 2 meV an atom lower, which isn't used.", "method": "Plane-wave PAW DFT in our DFT code. rev-vdW-DF2 made the structures and vibrations, from starts that learned potentials proposed, and r²SCAN+rVV10, optB88-vdW and RPBE are single points on those structures. optB88-vdW is close kin to rev-vdW-DF2, so their agreement shows little. RPBE has no dispersion, so it binds large fragments too weakly, to the slab and to each other. A star marks what is adsorbed. Energies are electronic, with no zero-point energy unless they say so. PET-MAD ran with D3 dispersion. The slab is Rh120, with its lowest 60 atoms held, in a cell of 1.78 nm² by 27.5 Å, with a dipole correction. Its k-mesh is 2×2 shifted for structures and 2×2 shifted for energies, which are extrapolated from a Gaussian smearing of 0.2 eV. Each energy had a search for lower electronic states. rev-vdW-DF2's also tested for a magnet, and the other methods have spin only where it found one. In a bond or a structure the slab's atoms are marked (s) and the layer's (l), and z is from the slab's highest atom under the layer alone. Atoms count as bonded within 1.22 times the sum of their covalent radii plus 0.1 Å, and hollows of different stacking aren't told apart. Wavenumbers are with the slab held still, so by the reduced mass the stretch of a bond to one of its atoms is too low, by up to about half where that atom is much the lighter. The layer is held still too, so the stretch of a heavy atom's bond to one of its light atoms can be several times too low. The layer serves as the surface. Its atoms stay near their places in the lowest arrangement found in which all touch the slab, and none of the slab's moves by over about 1.8 Å. Each energy is taken against that layer alone. Whatever the equation names is added to the whole layer. Whether such a layer would form, or last at a process's temperature, isn't tested here. Each reactant and product is at its lowest found, in a cell of its own with the whole layer.", "the_layer_alone_in_rev-vdW-DF2": {"copies_by_their_bonds": {"Al to 5 Rh": 10}, "contacts_of_bonding_length_between_copies": {"Al–Al": 10}}, "search": "The learned potential PET-MAD began 18 scans and 40 guesses with the bonds half made, and refined the lowest. DFT tried 2 of its lowest paths, and a lower one may exist. Moves between sites are taken to be faster than the step.", "known_errors": ["Against 15 barriers of small molecules on Ru, Rh, Ir and NiAl, derived from measurements (three are those of functionals that match molecular beams, one of them RPBE), the mean absolute error was 0.41 eV (46% of the mean size) in rev-vdW-DF2, 0.50 (55%) in r²SCAN+rVV10, 0.35 (39%) in optB88-vdW and 0.16 (18%) in RPBE. On average rev-vdW-DF2 put the 7 from the gas 0.56 eV (77%) too low, the 5 splittings on the surface 0.29 eV (31%) too low and the 3 recombinations 0.28 eV (22%) too high. In rev-vdW-DF2, 29 differences between them of over 0.2 eV (0.87 on average) were 58% off, and 86% had the right sign. So rev-vdW-DF2 missed our pass mark (0.2 eV and 25%, with differences under 50% off and 85% right in sign). RPBE met it. Trends between faces are barely tested. No measured case had a halogen, a precursor or a large ligand, or was on Mo or a silicide.", "In all 26 whole reactions that were checked against tabulated enthalpies (of metal halides, carbonyls and RuO₄), all four methods put the way from the gaseous precursor to the film too far uphill, by a mean 1.6 to 1.9 eV a molecule (47% to 57% of the mean size). Their spread doesn't show this error, and how it's shared among the steps is unknown.", "That check is of clean faces. Among spectators only two values were checked, water's binding among O on Ru and CO's barrier to burning among O on Rh (with 0.44 of a layer, against the measured 0.5), and the mean absolute error was 0.18 eV (20% of the mean size) in rev-vdW-DF2, 0.33 (37%) in r²SCAN+rVV10, 0.18 (21%) in optB88-vdW and 0.27 (30%) in RPBE. These are too few for a pass.", "A lower arrangement may exist. A fragment that is no step's reactant has seldom had such a start.", "Of 161 random states and tops on covered faces, a search twice as long from another seed found one lower by over 0.1 eV for 29 (18%), by 1.12 eV at most, and only a higher one for 25. It found one for 1 of the 2 that had none.", "In 14 random cases with no spin in the narrower cells, VASP's r²SCAN+rVV10 gave the saddles' heights over their two ends within 0.008 eV of this program's on average (1.0% of their mean size), and 0.04 eV at worst."], "outcome": "The top is a saddle that was converged on DFT's forces, with a negative curvature along its mode. DFT relaxations from its two sides gave the structures before and after it. Those could stop at 0.05 eV/Å, so either may be a shelf and no true minimum.", "top_above_the_reactants_eV": {"covered": {"rev-vdW-DF2": 0.38, "r²SCAN+rVV10": 0.47, "optB88-vdW": 0.37, "RPBE": 0.51, "range": "0.14 eV, 32% of their mean size (0.10 eV without RPBE)"}}, "top_above_the_free_molecule_eV": {"covered": {"rev-vdW-DF2": -3.5, "r²SCAN+rVV10": -3.8, "optB88-vdW": -3.54, "RPBE": -1.66, "range": "2.14 eV, 68% of their mean size (0.30 eV without RPBE)", "signs": "agree"}}, "rates": {"about": "By transition-state theory, at kT/h over the highest in free energy of the top and the two sides, with no tunnelling, diffusion or count of equivalent paths. Where two fragments meet, a constant is per site, and is to be multiplied by both coverages. The adsorbate's atoms vibrate harmonically on a rigid slab, with imaginary modes and those under 50 cm⁻¹ raised to that, which understates the entropy of what is loosely bound. They leave out the layer's own vibrations and the entropy of its arrangements. The products apart have no energy here, so no rise to them is counted.", "°C": [200, 300, 400], "forward": {"rev-vdW-DF2_zero_point_change_to_the_top_eV": -0.03, "rev-vdW-DF2_prefactor_over_the_top_at_300_°C_per_s": "3.7e+12", "log10_rate_constant_per_s": {"rev-vdW-DF2": [8.8, 9.5, 10.0], "r²SCAN+rVV10": [7.8, 8.7, 9.3], "optB88-vdW": [8.9, 9.6, 10.0], "RPBE": [7.4, 8.3, 9.0], "range": [1.5, 1.3, 1.0], "range_without_RPBE": [1.1, 0.9, 0.7]}}, "from_the_gas": {"about": "Of an ideal gas that is trapped at every collision, and then either leaves or takes this step, on 15 sites a nm².", "collisions_per_site_and_s_at_10_Pa": [4600.0, 4100.0, 3800.0], "log10_chance_per_collision": {"rev-vdW-DF2": [0.0, 0.0, 0.0], "r²SCAN+rVV10": [0.0, 0.0, 0.0], "optB88-vdW": [0.0, 0.0, 0.0], "RPBE": [0.0, 0.0, 0.0], "range": [0.0, 0.0, 0.0], "range_without_RPBE": [0.0, 0.0, 0.0]}}}, "in_rev-vdW-DF2": {"apart": {"RhCl(PF3)2*": "Rh to 2 Al and 2 Rh; Cl to 2 Rh"}, "along_the_path": {"before": {"eV_against_the_top_on_the_structures_mesh": -0.31, "parting_Rh1–P8_Å": 2.23, "bonded": "Rh to 2 Al and 2 Rh; Cl to 2 Rh"}, "top": {"eV_against_the_top_on_the_structures_mesh": 0.0, "parting_Rh1–P8_Å": 2.46, "bonded": "Rh to 2 Al and 3 Rh; Cl to 2 Rh; P to 1 Rh"}, "after": {"eV_against_the_top_on_the_structures_mesh": -1.14, "parting_Rh1–P8_Å": 3.83, "bonded": "Rh to 2 Al and 2 Rh; Cl to 2 Rh; P to 1 Rh"}}, "at_the_top": {"bonds_to_the_slab_Å": {"Rh1–Al(l)": [2.46, 2.57], "Rh1–Rh(s)": [2.73, 2.86, 3.12], "Cl2–Rh(s)": [2.45, 2.53], "P8–Rh(s)": [2.92]}, "own_bonds_Å": {"Rh1–Cl2": 2.62, "Rh1–P4": 2.17, "F3–P4": 1.58, "P4–F5": 1.59, "P4–F6": 1.58, "Rh1–P8": 2.46, "F7–P8": 1.61, "P8–F9": 1.61, "P8–F10": 1.63}, "bader_charge_e": -1.38, "bader_charges_e": {"Rh1": -0.79, "Cl2": -0.43, "F3": -0.79, "P4": 2.41, "F5": -0.81, "F6": -0.79, "F7": -0.79, "P8": 2.22, "F9": -0.81, "F10": -0.8}, "work_function_eV": {"the_layer_alone": 4.77, "with_it": 5.16}, "wavenumbers_cm-1": "86i 25 28 40 55 61 78 89 97 106 120 154 158 174 195 211 212 270 313 350 355 365 459 494 663 718 753 790 826 830", "structure_Å": "Rh1 0.00 0.00 1.66; Cl2 1.67 1.97 2.07; F3 -1.28 -1.08 4.47; P4 -1.05 0.18 3.55; F5 -2.55 0.71 3.59; F6 -0.46 1.15 4.64; F7 1.76 -1.03 3.95; P8 1.51 -1.74 2.52; F9 0.48 -2.89 2.97; F10 2.79 -2.72 2.77; Rh(s) 0.12 1.54 -0.75; Rh(s) 0.68 -1.10 -0.75; Rh(s) 2.60 0.70 0.10; Al(l) -2.10 1.07 0.62; Al(l) -1.62 -1.55 0.65; Rh(s) 2.06 3.33 0.08; Rh(s) 3.09 -1.96 0.07"}}, "notes": ["On the clean face's lowest proposed path DFT found no saddle, as it only falls towards the products, so there is no top to compare."], "doubts": ["Some of these results are doubtful; see the notes after them."], "notes_on_the_results": {"doubts": ["In rev-vdW-DF2 2 of 4 starts of RhCl(PF3)2* didn't stay as they were. The lowest of those became Rh(PF2)(PF3)* + Cl* + F*, 2.54 eV below the given state, which may be short-lived.", "On PET-MAD 87 of 112 starts of RhCl(PF3)2* broke up, so it may split as it lands. Its state is only the lowest that stayed whole.", "RhCl(PF3)2* on the clean face is 0.16 eV higher in rev-vdW-DF2 in the lowest pose found with no bond past the usual limit.", "In rev-vdW-DF2 3 of 5 starts of RhCl(PF3)2* on the clean face didn't stay as they were. The lowest of those became Rh(PF3)* + PF3* + Cl*, 0.68 eV below the given state, which may be short-lived.", "On PET-MAD 63 of 112 starts of RhCl(PF3)2* on the clean face broke up, so it may split as it lands. Its state is only the lowest that stayed whole."]}, "run_times": ["a search for a fragment's layers with the learned potential PET-MAD (160 atoms): 5,094 s on 16 vCPUs (Intel Xeon).", "anneals by molecular dynamics, and relaxations with a learned potential, and not DFT (130 atoms): 38 s on one shared H100.", "relaxations with a learned potential, and not DFT (130 atoms): 1 s on one shared H100.", "rev-vdW-DF2 relaxation of a slab in our DFT code, 3 runs (130 atoms): 169 to 191 s each on 16 vCPUs (AMD EPYC, Intel Xeon).", "rev-vdW-DF2 single point on a slab in our DFT code, with a search for lower electronic states, 4 runs (130 to 140 atoms): 129 to 1,465 s each on 16 vCPUs (Intel Xeon).", "a search for a fragment's poses with the learned potential PET-MAD (140 atoms): 2,545 s on 16 vCPUs (AMD EPYC).", "a search for a step's saddles with the learned potential PET-MAD (140 atoms): 3,168 s on 16 vCPUs (Intel Xeon).", "rev-vdW-DF2 search for a saddle and its ends in our DFT code, with the learned potential PET-MAD choosing the steps (140 atoms): 2,101 s on 16 vCPUs (AMD EPYC).", "r²SCAN+rVV10 single point on a slab in our DFT code, with a search for lower electronic states, 2 runs (130 to 140 atoms): 261 to 281 s each on 16 vCPUs (AMD EPYC).", "optB88-vdW single point on a slab in our DFT code, with a search for lower electronic states, 2 runs (130 to 140 atoms): 231 to 253 s each on 16 vCPUs (Intel Xeon).", "RPBE single point on a slab in our DFT code, with a search for lower electronic states, 2 runs (130 to 140 atoms): 120 to 273 s each on 16 vCPUs (Intel Xeon).", "rev-vdW-DF2 force constants of an adsorbate by finite differences in our DFT code, 2 runs (140 atoms): 1,420 to 3,009 s each on 16 vCPUs (AMD EPYC, Intel Xeon)."]}